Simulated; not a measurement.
{"step": "Ga• + HF → Ga–F + H", "site": "a dangling bond on Ga, backed by two As and one O", "place": "0.5 Å into the In₀.₅Ga₀.₅As from interface 1, the upper cation-terminated (001) face of In₀.₅Ga₀.₅As under Al₂O₃", "stack": "Al₂O₃ on cation-terminated In₀.₅Ga₀.₅As(001)", "series": ["a molecule that passivates one dangling bond and frees an H atom (at H114, a dangling bond on Ga, backed by two As and one O) in a stack of Al₂O₃ on cation-terminated In₀.₅Ga₀.₅As(001), by the molecule", "the step X• + HF → X–F + H (X is the site's own atom), at the dangling bonds in a stack of Al₂O₃ on cation-terminated In₀.₅Ga₀.₅As(001)"], "model": "The clean cell has 262 atoms and is 11.8 × 11.7 Å in the plane. It repeats 19 Å of In₀.₅Ga₀.₅As and 13 Å of amorphous Al₂O₃, with no vacuum. The cell is a periodic stack of 19 Å of In₀.₅Ga₀.₅As(001), at its own r²SCAN lattice in the plane, and 13 Å of amorphous Al₂O₃, of about 3.2 g/cm³. The alloy is ordered, with In and Ga in alternate planes that are normal to the interface. The channel's two faces have 19 In–O, 14 Ga–O and 2 Ga–H bonds. The film has just enough oxygen to close every shell. The learned potentials NEP89 and PET-MAD melted the film and cooled it over about 140 ps, with restraints that kept the faces' chosen bonds, the layers and a small dipole, and kept it from crystallising. It was chosen from several such quenches for a clean gap and a weak field in the channel, in r²SCAN. r²SCAN made and undid 12 defects in it, to let it settle, and relaxed its atoms and its period. A real interface has many local structures, and this is only one model. The disorder of so small a cell leaves a built-in field of about 0.5 V/nm in the film, in HSE06, which shifts its levels with depth.", "method": "Plane-wave PAW DFT in our DFT code, with waves that fade out about a cutoff of 510 eV and end at 561, the one k-point (¼, ¼, ¼) and 0.01 eV of Gaussian smearing. A model of springs sketched routes for this step, with its possible partners and the sides from which they meet. A learned potential followed those, and proposed 4 routes. The meta-GGA r²SCAN took a single point at each one's top, and relaxed the ends of each, with all atoms free in a fixed lattice. It ran a climbing-image nudged elastic band of five inner images on 1 of them. The screened hybrid HSE06 then relaxed that route's ends and band again. The values in the double range-separated hybrid HISS and the long-range corrected hybrid LC-ωPBE are single points on HSE06's structures. The values in r²SCAN+rVV10 and the GGA RPBE are single points on r²SCAN's structures. The periodic images of each stage's fitted dipole are removed by this study's own model of layered dielectrics. Every functional's start, top and end were solved with a search for lower electronic states. This is one step at one site of one model, and another mechanism can be lower. The energies have no vibrations, tunnelling or temperature.", "known_errors": "Against 10 measured activation energies of H₂'s reaction with dangling bonds and of the H's loss, with zero-point terms, HSE06 was 0.35 eV off on average (16% of their size). That missed our marks, but beat predicting no change between like cases. The others' mean misses were: HISS 0.36 eV (17%), r²SCAN 0.39 eV (18%). At the Si and Ge of a channel, its barriers counted from H₂ in the gas were on average 0.33 eV too low (21%), and its energies to free an H atom 0.48 eV too high (18%). Some of the measured barriers count from H₂ dissolved in the oxide, which could move that first error by 0.1 eV (6%) either way. Those are all in Si, SiGe, SiC or SiO₂, and no other material's, passivant's or step's energy was checked. In 162 cases drawn at random, a wider search from another seed found a top over 0.1 eV lower in r²SCAN for 11, by up to 1.05 eV (65% of its barrier). In 124 cases, VASP's r²SCAN barrier on the same structures differed by 0.01 eV on average (0.9%). A site alone was relaxed once from the clean stack's structure, with no search for lower forms. ", "notes": ["In HSE06 and r²SCAN the H that is given off ends bonded to As96, and not as a free atom.", "In HSE06 and r²SCAN the program warned that an end may lie above its minimum, which would make the barrier from it too low.", "In HSE06 the path passes a well of at least 0.55 eV, so it is more than one step, and only one of its tops was climbed.", "In HSE06 the path dips at least 0.40 eV under its start on that side of the top, so the barrier from that dip is higher.", "In r²SCAN the path passes a well of at least 0.39 eV, so it is more than one step, and only one of its tops was climbed.", "In r²SCAN the path dips at least 0.23 eV under its start on that side of the top, so the barrier from that dip is higher.", "In r²SCAN another route's start, with the reactants placed otherwise, lies 0.09 eV under this one's, so the barrier from there is that much higher.", "The two paths differ in whether O112–Al143 changes, so some of the functionals' spread may come from that.", "In HSE06, HISS, LC-ωPBE, r²SCAN, r²SCAN+rVV10 and RPBE the end has an electron in the stack's own bands, or on atoms further from the site. Its energy then may depend on this thin cell, so no barrier or reaction energy uses it."], "conventions": "The reaction energy is the end's less the start's. Each is this route's own local minimum, with the reactants or the products side by side, and their lowest form can lie well under it. Atoms keep their numbers in the clean stack, but for added ones and the site's own H, which follow those, and z runs across the layers. Each near atom is given in one periodic image, so a bond may cross the cell's edge. An IAO charge is an atom's charge in our DFT code's intrinsic atomic orbitals.", "bonds_in_HSE06": {"broken": ["As96–In99", "In99–O184", "O112–Al143", "F263–H264"], "formed": ["As96–H264", "In99–O137", "Ga102–F263", "Al130–O182", "Al143–O184"]}, "barrier_eV": {"HSE06": 0.75, "HISS": 0.75, "LC-ωPBE": 0.56, "r²SCAN": 0.62, "r²SCAN+rVV10": 0.62, "RPBE": 0.72}, "eV over the neutral dangling bond alone and HF in the gas": {"start": {"HSE06": -0.27, "HISS": -0.32, "LC-ωPBE": -0.28, "r²SCAN": -0.43, "r²SCAN+rVV10": -0.59, "RPBE": 0.0}, "top": {"HSE06": 0.48, "HISS": 0.43, "LC-ωPBE": 0.27, "r²SCAN": 0.18, "r²SCAN+rVV10": 0.03, "RPBE": 0.72}}, "eV over the neutral passivated site alone and a free H atom": {"start": {"HSE06": -0.98, "HISS": -0.9, "LC-ωPBE": -0.68, "r²SCAN": -1.03, "r²SCAN+rVV10": -1.1, "RPBE": -0.97}, "top": {"HSE06": -0.23, "HISS": -0.15, "LC-ωPBE": -0.12, "r²SCAN": -0.41, "r²SCAN+rVV10": -0.48, "RPBE": -0.25}}, "reaction_energy_between_the_separated_parts_eV": {"HSE06": 0.71, "HISS": 0.58, "LC-ωPBE": 0.39, "r²SCAN": 0.59, "r²SCAN+rVV10": 0.51, "RPBE": 0.98}, "agreement_of_the_functionals": {"spread_of_the_barrier": "0.19 eV, or 25% of HSE06's barrier"}, "paths": {"HSE06": {"distance_along_it_angstrom": [0.0, 1.76, 3.88, 5.25, 6.8, 8.46, 11.04], "uncorrected_energy_eV": [0.0, 0.14, 0.15, -0.4, -0.07, 0.75, -0.23], "lengths_angstrom": {"As96–In99": [2.84, 2.81, 2.77, 2.71, 2.72, 2.91, 4.29], "As96–H264": [5.16, 3.91, 4.11, 4.69, 4.31, 3.06, 1.51], "In99–O137": [3.04, 3.21, 3.21, 3.47, 3.38, 3.44, 2.15], "In99–O184": [2.36, 2.38, 2.36, 2.41, 3.07, 2.95, 3.23], "Ga102–F263": [3.0, 3.29, 2.72, 1.84, 1.96, 1.88, 1.79], "O112–Al143": [1.86, 1.88, 1.85, 1.84, 2.59, 2.67, 2.75], "Al130–O182": [2.47, 2.02, 2.0, 1.99, 1.98, 1.98, 1.93], "Al143–O184": [2.58, 2.48, 2.6, 2.72, 1.87, 1.84, 1.83], "F263–H264": [0.98, 0.94, 1.0, 1.72, 1.38, 1.41, 3.61]}}, "r²SCAN": {"distance_along_it_angstrom": [0.0, 0.87, 3.16, 4.45, 6.18, 7.75, 9.06], "uncorrected_energy_eV": [0.0, 0.09, 0.16, -0.23, 0.62, -0.03, -0.28], "lengths_angstrom": {"As96–In99": [2.83, 2.81, 2.78, 2.71, 2.89, 3.39, 4.23], "As96–H264": [5.09, 4.54, 4.07, 4.35, 3.15, 1.96, 1.51], "In99–O137": [3.08, 3.19, 3.18, 3.3, 3.47, 3.05, 2.17], "In99–O184": [2.37, 2.42, 2.38, 2.67, 2.72, 2.78, 3.09], "Ga102–F263": [3.09, 3.24, 2.8, 1.9, 1.9, 1.79, 1.8], "Al130–O182": [2.31, 2.1, 1.99, 1.98, 1.98, 1.96, 1.94], "Al143–O184": [2.57, 2.44, 2.56, 2.33, 2.03, 2.02, 1.98], "F263–H264": [0.97, 0.94, 0.99, 1.49, 1.37, 2.96, 3.62]}}}, "hydrogen's_vibrations_in_r²SCAN": {"moving_atoms_with_all_others_held": ["H264"], "harmonic_modes_per_cm": {"start": [875, 1030, 2847], "top": ["489i", 553, 808], "end": [517, 540, 2174]}, "zero_point_energy_to_add_eV": {"barrier": {"H": -0.21, "D": -0.149}, "reverse_barrier": {"H": -0.116, "D": -0.082}, "reaction_energy": {"H": -0.094, "D": -0.067}}}, "electrons_in_HSE06": {"gap of In₀.₅Ga₀.₅As, eV": 0.52, "start": {"iao_charges": {"F263": -0.51, "H264": 0.43, "Ga102": 0.41}, "hirshfeld_spins": {"Ga102": 0.39, "As94": 0.11, "As93": 0.08}, "localised orbitals over the valence edge of In₀.₅Ga₀.₅As": [{"eV": 0.51, "spin": "up", "filling": 1.0, "largest_shares": {"Ga102": 0.32, "As94": 0.12, "As93": 0.1, "O108": 0.05}}]}, "top": {"iao_charges": {"F263": -0.47, "H264": 0.14, "Ga102": 0.72}, "hirshfeld_spins": {"H264": 0.24, "As96": 0.2, "In99": 0.14, "F263": 0.12}, "localised orbitals over the valence edge of In₀.₅Ga₀.₅As": [{"eV": 0.76, "spin": "down", "filling": 0.0, "largest_shares": {"H264": 0.24, "As96": 0.17, "In99": 0.09, "F263": 0.06}}]}, "end": {"iao_charges": {"F263": -0.55, "H264": 0.01, "Ga102": 0.73}, "hirshfeld_spins": {"In97": 0.05, "Ga102": 0.05, "In103": 0.05, "As93": 0.04}}}, "ends_in_HSE06": {"start": [{"atom": "F263", "bonds_angstrom": {"H264": 0.978}}, {"atom": "H264", "bonds_angstrom": {"F263": 0.978}}, {"atom": "Ga102", "bonds_angstrom": {"O108": 1.922, "As94": 2.499, "As93": 2.633}, "bond_angles_degrees": [104.7, 108.1, 119.8]}], "end": [{"atom": "F263", "bonds_angstrom": {"Ga102": 1.794}}, {"atom": "H264", "bonds_angstrom": {"As96": 1.507}}, {"atom": "Ga102", "bonds_angstrom": {"F263": 1.794, "O108": 1.897, "As94": 2.444, "As93": 2.54}, "bond_angles_degrees": [98.6, 106.5, 106.8, 109.5, 111.8, 122.8]}]}, "near_atoms_in_HSE06_angstrom": {"start": {"H264": [-1.76, -0.68, 2.11], "F263": [-1.67, 0.11, 1.54], "In99": [1.81, 1.18, -0.03], "O111": [2.01, -0.39, 1.43], "Ga102": [-1.67, -2.25, -0.3], "As96": [-0.14, 2.44, -1.67], "O184": [1.3, 1.97, 2.14], "As93": [-2.85, -0.44, -1.81], "O231": [0.99, -2.53, 2.5], "Ga88": [-1.51, 1.08, -3.29], "O105": [2.83, 3.0, -0.18], "O155": [0.47, -0.1, 3.93], "As94": [-0.13, -3.46, -1.86], "Al147": [-0.14, -1.74, 3.63], "O182": [-1.8, -1.88, 3.03], "Al143": [2.67, 3.97, 1.26], "O108": [-2.73, -3.57, 0.62], "In103": [-4.08, 1.42, -0.52], "O106": [-3.16, 3.16, 0.05], "Ga104": [-1.77, 4.1, -0.84], "O162": [0.98, 4.34, 1.51], "O115": [-4.56, 0.87, 1.45], "O136": [-0.62, 2.39, 4.14], "Al241": [-2.5, -3.49, 2.42], "O137": [4.59, 1.02, 1.2], "Al130": [-4.11, -1.24, 3.64], "In83": [1.28, 3.99, -3.27], "O229": [-3.65, 0.45, 4.03], "Al170": [-4.35, 1.73, 3.01], "O167": [-4.25, -2.71, 2.59], "In101": [-4.46, -4.66, -0.06], "O112": [4.13, 5.01, 0.76]}, "top, those over 0.1 Å from the start": {"H264": [0.0, 0.0, 0.0], "F263": [-0.84, -0.99, 0.55], "In99": [1.72, 0.89, -0.31], "O111": [2.16, -0.31, 1.48], "Ga102": [-1.77, -2.23, -0.52], "As96": [-0.23, 2.49, -1.77], "O184": [1.35, 2.1, 2.35], "As93": [-2.97, -0.45, -1.85], "O105": [2.71, 2.77, -0.11], "O182": [-1.92, -1.87, 3.16], "Al143": [2.28, 3.39, 1.44], "O108": [-2.66, -3.45, 0.59], "O162": [0.79, 4.28, 1.54], "O115": [-4.39, 0.81, 1.48], "O136": [-0.69, 2.44, 4.19], "O137": [4.8, 1.06, 1.2], "Al130": [-3.77, -1.3, 3.58], "O229": [-3.55, 0.45, 4.04], "O112": [4.33, 4.94, 0.71]}, "end, those over 0.1 Å from the start": {"H264": [0.3, 1.86, -0.86], "F263": [-0.87, -1.18, 0.7], "In99": [3.01, 0.76, -0.07], "O111": [2.16, -0.34, 1.49], "Ga102": [-1.76, -2.25, -0.43], "As96": [-0.36, 2.63, -1.97], "O184": [1.36, 2.1, 2.37], "Ga88": [-1.66, 0.99, -3.39], "O105": [2.78, 2.82, -0.11], "As94": [-0.16, -3.53, -1.77], "O182": [-1.95, -1.89, 3.23], "Al143": [2.24, 3.4, 1.43], "Ga104": [-1.87, 4.21, -0.83], "O162": [0.74, 4.26, 1.52], "O136": [-0.7, 2.44, 4.19], "O137": [4.69, 1.02, 1.23], "Al130": [-3.75, -1.3, 3.63], "In83": [1.36, 4.07, -3.39], "O112": [4.36, 4.99, 0.72]}}, "other_routes_in_r²SCAN": ["Its end relaxed to quite another structure."], "run_times": ["r²SCAN relaxation in our DFT code (262 atoms): 176 s on 16 vCPUs (AMD EPYC).", "r²SCAN single point with a search for lower states in our DFT code, 6 runs (261 to 263 atoms): 114 to 573 s each on 32 vCPUs (AMD EPYC, AMD EPYC 9755, Intel Xeon).", "sketches of the reaction's routes from a model of springs: 3 s on 2 vCPUs (AMD EPYC).", "searches for saddles and their ends with a learned potential, and not DFT (263 atoms): 99 s on one shared H100.", "r²SCAN single point in our DFT code, 4 runs (263 atoms): 132 to 199 s each on 16 vCPUs (AMD EPYC).", "r²SCAN relaxation of a reaction's end in our DFT code, 12 runs (261 to 263 atoms): 247 to 1,544 s each on 16 vCPUs (AMD EPYC, Intel Xeon, Intel Xeon 6975P-C, Intel Xeon Platinum 8488C).", "r²SCAN elastic band in our DFT code (263 atoms): 6,175 s on 32 vCPUs (Intel Xeon).", "HSE06 relaxation in our DFT code (262 atoms): 330 s on 32 vCPUs (AMD EPYC).", "HSE06 single point with a search for lower states in our DFT code, 2 runs (261 to 262 atoms): 55 to 96 s each on one H200.", "HSE06 relaxation of a reaction's end in our DFT code, 2 runs (263 atoms): 912 to 2,014 s each on 32 vCPUs (AMD EPYC, Intel Xeon).", "HSE06 elastic band in our DFT code (263 atoms): 20,303 s on 60 vCPUs (AMD EPYC).", "HSE06 single point with a search for lower states in our DFT code, 4 runs (262 to 263 atoms): 56 to 84 s each on one H100.", "HSE06 relaxation of a reaction's end in our DFT code (261 atoms): 32 s on one H200.", "HSE06 relaxation of a reaction's end in our DFT code (262 atoms): 18 s on one H100.", "HISS single point with a search for lower states in our DFT code, 5 runs (262 to 263 atoms): 70 to 100 s each on one H100.", "HISS single point with a search for lower states in our DFT code (261 atoms): 82 s on one H200.", "RPBE single point with a search for lower states in our DFT code, 6 runs (261 to 263 atoms): 92 to 521 s each on 32 vCPUs (AMD EPYC, Intel Xeon).", "r²SCAN+rVV10 single point with a search for lower states in our DFT code, 6 runs (261 to 263 atoms): 99 to 580 s each on 32 vCPUs (AMD EPYC, AMD EPYC 9755, Intel Xeon).", "LC-ωPBE single point with a search for lower states in our DFT code, 4 runs (262 to 263 atoms): 123 to 230 s each on one H100.", "LC-ωPBE single point with a search for lower states in our DFT code, 2 runs (261 to 262 atoms): 111 to 182 s each on one H200.", "r²SCAN displacements of hydrogen in our DFT code, 3 runs (263 atoms): 799 to 1,683 s each on 16 vCPUs (AMD EPYC, AMD EPYC 9755, Intel Xeon)."]}